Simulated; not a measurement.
{"formula": "Mg2NiCr3S8", "space_group": "R-3m", "property": "magnetocrystalline anisotropy and orbital moments", "method": {"name": "r²SCAN with spin–orbit coupling, in the projected form, by second variation, summed by tetrahedra, without the spins' canting", "program": "dft", "known_error": "On 20 ferromagnetic metals in our tests, given their measured structures and orders, it had the measured easy direction for 16 and the anisotropy constant within a factor of two for 10, but another order can reverse its sign. r²SCAN has no unique form for spins that can tilt. On 60 random magnets with small cells, in the DFT code but with smearing, older PAW data and coarser k-meshes, the spin–orbit part in its multicollinear form, which we trust less, differed from the projected form's by a median of 21%, and had the other sign for 6."}, "notes": ["In the calculated order, spins are opposed in all of the Cr–Ni pairs at 3.57 Å and in none of the Cr–Cr pairs at 3.58 Å. The real crystal's pattern can be another.", "The anisotropy is for 0 K, and includes the dipolar energy. We haven't tested the orbital moments against measurements.", "An element's sites are numbered as they come in the structure.", "The remaining notes are on the crystal's structure and ground state.", "Without a U, r²SCAN can turn an insulating sulfide or selenide with moments into a metal, as r²SCAN did GaV₄S₈ in our tests, though most such metals had no gap in HSE06 either.", "r²SCAN can give a metal moments that are too large, or that the real one lacks, and can choose the wrong order."], "values": {"anisotropy_constant_MJ_per_m3": -0.024, "anisotropy_energy_meV_per_magnetic_atom": -0.0097, "easy_plane_at_right_angles_to": "c", "direction_is_clear_of_the_k_point_error": true, "field_that_turns_it_out_of_the_plane_T": 0.17, "spin_magnetisation_T": 0.36, "orbital_moments_μB": {"spins along c": {"Ni": 0.046, "Cr": -0.015}, "spins along a": {"Ni": 0.043, "Cr": -0.017}}}, "structure": {"cell": {"a": 7.156, "c": 17.491}, "sites": [["Mg", "6c", 0, 0, 0.3753], ["Ni", "3a", 0, 0, 0], ["Cr", "9d", 0.5, 0, 0.5], ["S", "6c", 0, 0, 0.2378], ["S", "18h", 0.1476, 0.8524, 0.0861]], "relaxed_in": "r²SCAN", "starting_structure": "a calculated one from the Materials Project"}, "ground_state": {"method": "r²SCAN", "program": "dft", "energy_above_hull_meV_per_atom": 51, "magnetic_order": "ferrimagnetic"}, "notes_on_the_results": {"notes": ["Spin–orbit coupling is added to the collinear state by second variation. In r²SCAN the spin moments within atomic spheres are Ni −0.84, Cr 2.75, S1 −0.05, S2 −0.04 μB. The magnetic atoms are taken to be those of Ni and Cr.", "The spins lie in the plane at right angles to c. Along c they cost 0.0097 meV per magnetic atom more, so K = −0.0240 MJ/m³, to within about 0.0045 from the k-points and how they are summed.", "In meV per magnetic atom, the energy along a less that along c is made of +0.0119 from spin–orbit coupling in second variation with smearing, +0.0037 from removing the smearing and −0.0253 from the dipolar fields between the atoms (without a sample's shape). Half the change in each element's spin–orbit energy is Mg +0.0000, Ni +0.0064, Cr −0.0038, S +0.0093. That splits what two elements cause together equally between them, and would add up to the first part if second order were exact.", "Orbital moments are means over a site's atoms, projected on orthogonalised (Löwdin) atomic orbitals, in second variation, and positive where parallel to the atom's spin.", "As a magnet it has no easy axis, and so no magnetic hardness.", "The dipolar part is summed over the spin density of the run without spin–orbit coupling. It leaves out each atom's field on itself, taking an atom to be all the points that lie nearest to it. With touching spheres as the atoms, it would be −0.0247 meV per magnetic atom, in place of −0.0253.", "In its projected form, r²SCAN sees the spin density only along the direction that is being tested, so a tilt of the spins away from that direction has no exchange field. Symmetry lets the spins cant when they lie along some of these directions. The projected form leaves out the energy of that canting, which can exceed the whole anisotropy, and reverse its sign.", "The finest k-mesh has 1,944 points. The directions' energies are summed on it by tetrahedra, which have no smearing but converge more slowly with the k-mesh. The density, the spin and orbital moments and the elements' shares have a Gaussian smearing of 0.1 eV. The PAW data and the cutoff, of 528 eV, are the defaults of the DFT code."]}, "run_times": {"this_property": ["r²SCAN single point (14 atoms, 243 k-points, spin-polarised): 21 s on 4 vCPUs (Intel Xeon).", "NumPy and SciPy, dipolar sum over the spin density: 8 s on 4 vCPUs (Intel Xeon).", "r²SCAN single point with force-theorem magnetic anisotropy, continued from the converged state (14 atoms, 243 k-points, 1,944-point k-mesh for the non-self-consistent bands, spin-polarised): 3.6 min on 4 vCPUs (Intel Xeon).", "Together these used 16 vCPU-minutes."]}}